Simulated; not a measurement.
{"material": "amorphous Zr₆₁Nb₃₉ oxide", "nominal_atomic_percent": {"Nb": 12.21, "O": 68.7, "Zr": 19.09}, "how_its_cells_were_made": "The learned potential PET-MAD-S 1.6 cooled 6 melts of about 99 atoms (starting temperature 3700 to 4100 K) at 82 to 91 K/ps, with its pressure corrected to DFT's, to 45% of their starting temperature, and then to 300 K in a few ps. VASP, in r²SCAN+rVV10 without spin, then relaxed each glass's atoms and volume at 0 K. Springs kept the hot anions from pairing. So fast a quench leaves more disorder than a real glass has, and the composition may really crystallise or unmix.", "cell": "Number 5 of 6. One cell's values scatter about the glass's.", "atoms_in_the_cell": {"Nb": 12, "O": 68, "Zr": 19}, "structure": {"method": "A learned potential's quench, last relaxed in r²SCAN+rVV10 by our DFT code.", "cubic_cell_side_angstrom": 10.981, "positions_angstrom": {"Nb": [[0.05, 0.89, 8.66], [8.27, 3.21, 10.75], [0.23, 3.68, 1.42], [1.06, 5.49, 4.13], [4.68, 1.59, 0.25], [4.86, 4.49, 6.38], [5.0, 10.24, 8.12], [0.9, 9.13, 2.79], [0.16, 1.91, 4.01], [4.26, 9.73, 2.65], [3.47, 4.29, 1.36], [6.57, 3.77, 2.35]], "O": [[6.91, 2.03, 3.36], [1.71, 1.65, 5.08], [10.38, 7.02, 10.85], [3.68, 4.27, 7.78], [8.45, 3.27, 1.81], [2.81, 9.38, 4.13], [10.89, 0.03, 6.5], [4.42, 5.97, 5.46], [0.14, 3.68, 3.45], [1.51, 4.42, 5.57], [9.47, 0.84, 4.03], [6.57, 4.81, 7.08], [3.07, 0.79, 10.92], [4.76, 2.89, 2.0], [8.35, 7.25, 8.96], [5.24, 6.27, 9.35], [3.53, 9.58, 9.07], [10.09, 3.81, 10.84], [1.87, 6.96, 4.89], [1.03, 0.15, 3.28], [8.16, 10.17, 1.8], [7.5, 2.43, 9.11], [8.73, 9.62, 10.21], [2.56, 9.94, 1.71], [7.46, 10.88, 5.48], [1.04, 4.94, 8.63], [1.44, 1.82, 7.87], [0.07, 9.83, 1.16], [2.99, 7.08, 7.59], [10.58, 1.76, 1.95], [9.93, 2.41, 8.04], [5.07, 8.41, 1.63], [8.35, 4.8, 9.42], [10.12, 8.11, 2.69], [10.29, 6.06, 4.68], [2.47, 4.99, 2.83], [4.04, 3.32, 10.66], [3.39, 5.94, 0.31], [7.51, 2.3, 6.26], [4.82, 0.25, 1.75], [1.94, 2.58, 1.74], [0.01, 5.5, 2.02], [5.07, 8.03, 4.11], [0.25, 9.94, 8.87], [6.79, 9.79, 8.53], [1.8, 7.57, 2.3], [7.08, 5.1, 3.47], [0.2, 9.14, 4.67], [5.42, 0.6, 9.66], [8.98, 1.34, 10.96], [1.57, 4.47, 0.29], [5.34, 10.55, 4.21], [6.84, 4.45, 0.4], [10.78, 7.65, 7.89], [4.89, 3.06, 5.19], [8.94, 0.15, 8.16], [10.28, 2.61, 5.6], [2.47, 9.44, 6.67], [6.75, 1.7, 0.58], [9.82, 4.87, 7.25], [8.5, 8.63, 6.29], [5.11, 5.32, 2.05], [7.64, 7.9, 3.89], [5.19, 8.79, 6.68], [4.91, 0.59, 6.83], [7.46, 7.26, 0.94], [0.52, 1.27, 10.38], [1.82, 7.22, 9.85]], "Zr": [[8.18, 3.72, 7.56], [1.29, 6.51, 0.72], [3.27, 5.77, 9.15], [0.61, 3.59, 7.16], [9.09, 0.94, 6.13], [1.56, 10.64, 5.38], [9.57, 7.84, 4.67], [5.96, 1.34, 5.11], [6.59, 9.09, 5.24], [7.54, 0.38, 9.81], [1.41, 0.64, 1.1], [1.81, 8.63, 8.45], [9.18, 8.98, 8.25], [10.29, 6.02, 8.96], [3.51, 7.84, 5.63], [6.99, 6.26, 10.14], [6.16, 6.98, 2.65], [8.47, 1.11, 2.13], [9.15, 8.64, 0.92]]}}, "density": {"method": "The volume that VASP's r²SCAN+rVV10 gave after the learned potential's quench.", "known_error": "It was 4% from the measured density (root mean square) in 45 oxide glasses and dense films.", "g_per_cm3": 4.94}, "thermal_conductivity": {"method": "Calculated by the harmonic theory of Allen and Feldman, in r²SCAN+rVV10 without spin, by our plane-wave PAW DFT code. That relaxed the cell's atoms again at its volume, to 0.003 eV/Å, and found its force constants by perturbation theory, at 500 eV and Γ. They were interpolated to 4×4×4 wavevectors, with the long-ranged forces of the Born charges. A mode's diffusivity sums its couplings to the others by the heat flux, and we gave that sum's delta function a Gaussian's standard deviation of 1.2 meV, which is four spacings of the lower half of the modes. The modes have Bose–Einstein statistics, and the structure is frozen at every temperature. Anharmonicity, the long free paths of sound waves, any electrons' heat and a film's interfaces are left out.", "known_error": "It usually reads low, and it failed its check on films. For about 55 bulk oxide glasses at room temperature, it gave a median 0.8 of the measured value, and 0.65 to 1.1 for eight in ten. About a quarter of those were measured as diffusivities, which we multiplied by our own heat capacities. For 19 oxide and nitride films the median was 0.8 too, but that range was 0.5 to 1.6, and it predicted the changes between one laboratory's films no better than assuming none. In–Zn and In–Ga–Zn oxides read 0.45 to 0.75, and no oxide of Hf or Zr could be checked. Other temperatures are nearly unchecked, and the cold values can be much lower still, as Si₃N₄'s was at 100 K.", "at_300_k_w_per_m_k": 0.867, "along_x_y_and_z_at_300_k_w_per_m_k": [0.846, 0.913, 0.841], "by_temperature_w_per_m_k": {"100 K": 0.411, "150 K": 0.583, "200 K": 0.709, "250 K": 0.801, "300 K": 0.867, "400 K": 0.95, "500 K": 0.996, "600 K": 1.02}}, "dielectric_response": {"method": "Perturbation theory in r²SCAN+rVV10 by our DFT code, on a shifted 2×2×2 mesh, with the ions' part from the harmonic modes at Γ. One soft mode can dominate that part in a cell.", "known_error": "These weren't themselves checked against measurements. In 356 oxide cells both constants were a median 2% above those of a method in VASP, whose static constant erred by about 25% against measured oxides. That one was 1.6 to 1.8 times too high for five of nine films with much La or Zr, and only 0.4 to 0.6 of the four highest measured constants, those of Nb₂O₅, SrTa₂O₆, LaLuO₃ and a bismuth borate.", "electronic_dielectric_constant": 4.58, "static_dielectric_constant": 20.5, "mean_born_charges_e": {"Nb": 5.71, "O": -2.5, "Zr": 5.36}}, "run_times": ["r²SCAN+rVV10 relaxation, perturbation theory with a field and Allen–Feldman sums in our DFT code (99 atoms): 510 s on 16 vCPUs (AMD EPYC)."]}